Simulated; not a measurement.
{"material": "amorphous SiO₂/largely crystalline HfO₂ with an oxide layer of 75% La and 25% B", "family": "dipole layers between amorphous silica and largely crystalline hafnia", "design": {"dopant": "B", "codopant": "La", "share": 75}, "added_cations_1e14_per_cm2": {"B": 1.81, "La": 5.44}, "method": "Learned potentials made this structure. NEP89 quenched the two films, and PET-MAD relaxed them, and then, with every mass set to 25 u, melted the middle of the stack at 5000 K, held it at 3200 K for 4.5 ps, cooled it to 1400 K in 9 ps and then to 100 K, and relaxed it. r²SCAN at 500 eV (PAW, Γ point, dipole correction) then relaxed it for up to 12 steps, towards 0.12 eV/Å. Atoms tagged 0 stayed where the potentials put them, and those tagged 2 moved as one body. The undoped stacks' and crystalline oxides' values were calculated beforehand in the DFT code, with the same PAW files. A threshold shift is the vacuum step of a blank, which is the same stack with a layer of HfO₂, less this stack's.", "check_against_measurements": "This method missed its check: for six elements, differences between mean shifts were 0.32 V off, where 0.25 was allowed and predicting no change gives 0.44. That supports a large change's direction, and not its size. The other quantities are unchecked.", "limits": "There is no silicon channel, gate metal or fixed charge, and the layer was put at the interface by hand. The potentials have no explicit long-range electrostatics. PET-MAD's energies favour large dipoles more than r²SCAN's do, so it probably exaggerates differences between layers. The slab's free faces can set its gap. The melt's height is fixed by an assumed volume for each oxide, which the added thickness mostly repeats.", "note": "This is one small glass. Its step scatters from glass to glass by 0.6 to 1.2 V, depending on the layer, so only the mean of many is a prediction. A state's shares are as the DFT code divides it among the atoms, and another division would give other shares.", "zero_of_the_shifts": "The blank only adds HfO₂ to HfO₂, which should shift nothing, yet its vacuum step lies 0.26 ± 0.05 V from that of the stack with no layer, for an unknown cause. So the zero of these shifts is unsure by about that much, and those from the blank were mostly more negative than the measured ones.", "threshold_shift_of_all_cells_V": {"mean": -0.609, "standard_error": 0.068, "cells": 127, "mean_from_the_stack_with_no_layer": -0.345}, "r2SCAN": {"vacuum_step_hafnia_less_silica_eV": 0.026, "slab_gap_eV": 4.024, "highest_filled_state_shares": {"O": 0.94, "Si": 0.01, "Hf": 0.0, "La": 0.02, "B": 0.02}, "lowest_empty_state_shares": {"O": 0.63, "Si": 0.14, "Hf": 0.01, "La": 0.22, "B": 0.0}, "threshold_shift_V": -1.803, "largest_force_left_eV_per_angstrom": 0.095, "dopants": {"B": {"effective_coordination_number": 2.94, "oxygen_bond_angstrom": 1.373, "share_of_its_oxygens_on_Si": 0.67, "share_of_its_oxygens_on_Hf": 0.0}, "La": {"effective_coordination_number": 5.04, "oxygen_bond_angstrom": 2.394, "share_of_its_oxygens_on_Si": 0.34, "share_of_its_oxygens_on_Hf": 0.72}}, "Si_O_Si_bridges": 40, "oxygens_on_one_Si": 16, "O_O_bonds": 0}, "structure_from_the_learned_potentials": {"cell_angstrom": [10.5, 10.5, 30.0], "elements": "O O Si O Si Si Si O O O O Si O O O O O O O Si O Si O Si O Si Si O O Si O Si O O O O O Si O O Si O Si Si O O Si O O O O Si Si O O O Si O Si O O O O O O O O Si O Si Si O O O O O Hf O O Hf Hf Hf O O Hf O O O O O Hf O O Hf Hf Hf Hf O O O O O Hf O Hf O O O Hf O O O O O O O Hf Hf Hf Hf Hf O Hf Hf O O O O O O Hf O O Hf O O O Hf O O Hf O O O La O La O La O O O O La O O B O O La B O O La", "tags": "10101110010010010110101010010010010000111011101000000100111001110110001011212111111121122221121212111121122121122222111111212111111121111221111111111111111111111111", "positions_angstrom": [[3.361, 1.302, 10.178], [4.858, 1.587, 7.813], [4.915, 6.75, 9.772], [4.294, 5.002, 6.892], [10.2, 0.29, 13.756], [6.604, 2.672, 11.984], [5.377, 7.269, 15.222], [9.667, 4.363, 6.296], [8.791, 8.791, 8.439], [0.918, 4.083, 13.346], [9.619, 6.216, 7.959], [8.195, 3.984, 6.917], [5.608, 5.714, 15.804], [8.882, 0.385, 5.345], [7.023, 5.058, 6.561], [8.729, 5.444, 10.462], [2.601, 3.229, 6.08], [7.832, 1.572, 12.097], [9.509, 2.927, 10.692], [2.325, 1.642, 6.181], [10.047, 6.053, 18.895], [7.65, 1.052, 6.191], [5.363, 1.687, 11.718], [9.894, 7.629, 8.696], [5.732, 7.164, 13.608], [5.708, 5.776, 7.148], [1.197, 8.036, 6.42], [0.939, 5.306, 15.653], [0.794, 8.129, 8.017], [0.125, 5.529, 6.866], [5.641, 7.684, 10.896], [8.999, 10.402, 8.445], [2.305, 1.253, 7.784], [3.972, 5.709, 10.534], [0.942, 1.291, 5.438], [7.701, 0.554, 7.743], [5.988, 5.991, 8.736], [3.509, 1.893, 8.691], [6.574, 9.486, 12.819], [10.234, 5.988, 12.517], [3.069, 5.098, 11.737], [0.524, 9.231, 5.567], [6.445, 7.965, 12.358], [3.785, 1.962, 11.668], [3.057, 0.602, 16.399], [8.339, 3.732, 8.514], [1.5, 4.004, 14.914], [3.242, 3.494, 8.7], [4.696, 9.592, 7.257], [5.389, 7.23, 6.487], [7.774, 2.646, 6.138], [4.857, 0.524, 6.556], [4.173, 8.086, 7.164], [6.392, 3.623, 13.253], [3.883, 7.493, 8.658], [3.593, 0.827, 5.572], [8.378, 3.95, 10.084], [2.871, 1.053, 12.614], [9.227, 6.641, 11.411], [1.544, 5.079, 7.526], [6.196, 0.616, 5.657], [3.166, 3.675, 14.896], [3.808, 7.677, 15.584], [10.069, 7.592, 10.328], [0.556, 6.672, 5.799], [9.201, 0.409, 9.966], [1.486, 5.024, 11.229], [10.387, 0.167, 5.925], [2.803, 8.039, 6.304], [2.924, 4.26, 7.295], [9.196, 1.437, 11.24], [10.269, 0.291, 7.535], [5.052, 2.706, 21.424], [8.474, 0.831, 21.827], [6.096, 4.426, 22.832], [2.987, 7.932, 20.12], [1.822, 6.173, 23.808], [5.078, 6.171, 21.215], [10.057, 9.63, 19.122], [9.058, 4.393, 19.844], [6.584, 9.105, 17.936], [2.79, 1.52, 14.708], [8.36, 0.95, 17.922], [8.497, 8.021, 21.844], [9.507, 0.924, 23.586], [7.467, 2.524, 20.103], [3.291, 1.074, 20.088], [6.095, 0.926, 22.839], [8.293, 2.674, 23.933], [3.151, 7.924, 23.77], [6.984, 6.178, 22.213], [3.078, 5.865, 13.121], [6.815, 2.825, 15.983], [1.822, 9.67, 23.812], [4.053, 7.943, 21.89], [6.985, 2.675, 22.214], [1.478, 2.641, 20.11], [8.291, 6.168, 23.929], [9.979, 2.622, 19.348], [7.737, 6.135, 20.302], [0.472, 7.764, 20.53], [2.265, 9.852, 18.414], [9.508, 4.424, 23.573], [7.498, 9.506, 19.967], [5.374, 3.67, 14.955], [3.147, 0.922, 23.759], [0.07, 2.666, 22.87], [2.053, 2.445, 18.251], [6.985, 9.676, 22.217], [8.5, 4.283, 21.835], [2.577, 6.173, 21.954], [8.29, 9.67, 23.939], [0.069, 6.172, 22.873], [0.069, 9.67, 22.881], [6.094, 7.926, 22.84], [0.782, 4.419, 24.646], [4.058, 4.417, 21.946], [4.12, 0.944, 21.944], [3.748, 1.386, 18.157], [6.96, 2.425, 17.959], [1.658, 6.141, 19.986], [9.498, 7.306, 14.973], [9.507, 7.924, 23.582], [8.984, 7.827, 19.794], [3.149, 4.426, 23.758], [1.158, 0.134, 14.44], [8.932, 9.488, 15.854], [2.585, 9.694, 21.971], [5.022, 7.975, 18.229], [3.224, 4.567, 20.039], [2.985, 8.167, 17.464], [5.048, 9.68, 21.393], [0.781, 0.924, 24.655], [9.078, 0.847, 19.836], [5.714, 0.499, 17.831], [4.839, 1.736, 14.594], [1.094, 2.521, 15.415], [1.82, 2.671, 23.806], [0.78, 7.918, 24.653], [0.613, 0.851, 20.626], [1.47, 9.524, 20.218], [0.609, 4.476, 20.544], [4.96, 3.085, 18.072], [2.573, 2.729, 21.955], [4.87, 5.488, 18.676], [8.067, 7.711, 17.976], [6.976, 0.298, 14.658], [2.613, 6.336, 18.143], [1.621, 7.377, 14.295], [7.966, 4.257, 18.085], [7.959, 7.344, 12.07], [3.566, 3.53, 11.821], [2.083, 8.482, 12.293], [9.229, 5.915, 16.718], [1.307, 8.432, 16.417], [10.388, 0.782, 12.145], [0.701, 4.985, 12.351], [9.119, 1.201, 14.455], [6.262, 8.532, 15.874], [1.685, 9.862, 11.009], [9.323, 8.636, 14.875], [9.722, 9.206, 13.619], [6.93, 3.561, 10.677], [0.394, 0.131, 16.867]]}, "structure_after_r2SCAN": {"cell_angstrom": [10.5, 10.5, 30.0], "elements": "O O Si O Si Si Si O O O O Si O O O O O O O Si O Si O Si O Si Si O O Si O Si O O O O O Si O O Si O Si Si O O Si O O O O Si Si O O O Si O Si O O O O O O O O Si O Si Si O O O O O Hf O O Hf Hf Hf O O Hf O O O O O Hf O O Hf Hf Hf Hf O O O O O Hf O Hf O O O Hf O O O O O O O Hf Hf Hf Hf Hf O Hf Hf O O O O O O Hf O O Hf O O O Hf O O Hf O O O La O La O La O O O O La O O B O O La B O O La", "tags": "10101110010010010110101010010010010000111011101000000100111001110110001011212111111121122221121212111121122121122222111111212111111121111221111111111111111111111111", "positions_angstrom": [[3.382, 1.196, 10.116], [4.858, 1.587, 7.813], [4.899, 6.697, 9.766], [4.294, 5.002, 6.892], [10.233, -0.001, 13.686], [6.632, 2.466, 11.96], [5.466, 6.864, 15.15], [9.667, 4.363, 6.296], [8.791, 8.791, 8.439], [0.946, 3.832, 13.217], [9.619, 6.216, 7.959], [8.195, 3.984, 6.917], [5.687, 5.31, 15.734], [8.882, 0.385, 5.345], [7.023, 5.058, 6.561], [8.71, 5.352, 10.437], [2.601, 3.229, 6.08], [7.888, 1.417, 12.091], [9.542, 2.85, 10.704], [2.325, 1.642, 6.181], [10.177, 5.544, 18.74], [7.65, 1.052, 6.191], [5.417, 1.465, 11.633], [9.894, 7.629, 8.696], [5.787, 6.827, 13.534], [5.708, 5.776, 7.148], [1.197, 8.036, 6.42], [1.034, 4.975, 15.543], [0.794, 8.129, 8.017], [0.125, 5.529, 6.866], [5.647, 7.573, 10.901], [8.999, 10.402, 8.445], [2.305, 1.253, 7.784], [3.961, 5.614, 10.459], [0.942, 1.291, 5.438], [7.701, 0.554, 7.743], [5.988, 5.991, 8.736], [3.509, 1.893, 8.691], [6.541, 9.256, 12.86], [10.31, 5.785, 12.403], [3.114, 4.9, 11.643], [0.524, 9.231, 5.567], [6.461, 7.756, 12.362], [3.849, 1.781, 11.606], [3.117, 0.128, 16.211], [8.339, 3.732, 8.514], [1.577, 3.69, 14.767], [3.242, 3.494, 8.7], [4.696, 9.592, 7.257], [5.389, 7.23, 6.487], [7.774, 2.646, 6.138], [4.857, 0.524, 6.556], [4.173, 8.086, 7.164], [6.384, 3.401, 13.23], [3.883, 7.493, 8.658], [3.593, 0.827, 5.572], [8.384, 3.848, 10.095], [2.912, 0.866, 12.521], [9.26, 6.516, 11.393], [1.544, 5.079, 7.526], [6.196, 0.616, 5.657], [3.233, 3.351, 14.778], [3.915, 7.285, 15.531], [10.066, 7.52, 10.318], [0.556, 6.672, 5.799], [9.241, 0.368, 9.954], [1.544, 4.794, 11.122], [10.387, 0.167, 5.925], [2.803, 8.039, 6.304], [2.924, 4.26, 7.295], [9.258, 1.348, 11.257], [10.269, 0.291, 7.535], [5.179, 2.152, 21.252], [8.585, 0.285, 21.654], [6.21, 3.866, 22.652], [3.093, 7.4, 19.899], [1.935, 5.612, 23.629], [5.193, 5.61, 21.022], [10.184, 9.109, 18.992], [9.192, 3.882, 19.666], [6.709, 8.591, 17.833], [2.828, 1.18, 14.607], [8.473, 0.446, 17.768], [8.607, 7.465, 21.67], [9.62, 0.363, 23.407], [7.578, 1.966, 19.927], [3.45, 0.597, 19.919], [6.208, 0.365, 22.66], [8.406, 2.113, 23.754], [3.265, 7.364, 23.591], [7.098, 5.618, 22.034], [3.104, 5.607, 13.054], [6.94, 2.337, 15.837], [1.935, 9.109, 23.633], [4.166, 7.384, 21.71], [7.098, 2.114, 22.035], [1.62, 2.123, 19.935], [8.404, 5.608, 23.75], [10.112, 2.096, 19.182], [7.861, 5.592, 20.128], [0.599, 7.227, 20.391], [2.455, 9.399, 18.311], [9.622, 3.864, 23.394], [7.615, 8.974, 19.82], [5.435, 3.266, 14.955], [3.261, 0.361, 23.58], [0.184, 2.106, 22.691], [2.14, 1.872, 18.056], [7.098, 9.115, 22.038], [8.613, 3.725, 21.65], [2.701, 5.63, 21.772], [8.404, 9.109, 23.76], [0.183, 5.611, 22.694], [0.182, 9.109, 22.702], [6.208, 7.365, 22.661], [0.895, 3.859, 24.467], [4.172, 3.851, 21.777], [4.245, 0.388, 21.777], [3.855, 0.84, 17.977], [7.086, 1.931, 17.818], [1.767, 5.593, 19.816], [9.617, 6.956, 14.769], [9.62, 7.364, 23.403], [9.128, 7.295, 19.644], [3.263, 3.865, 23.579], [1.212, -0.235, 14.314], [9.043, 9.084, 15.723], [2.713, 9.133, 21.795], [5.161, 7.448, 18.119], [3.316, 3.984, 19.865], [3.111, 7.658, 17.429], [5.163, 9.118, 21.208], [0.895, 0.364, 24.476], [9.203, 0.34, 19.685], [5.842, -0.014, 17.608], [4.875, 1.39, 14.497], [1.146, 2.2, 15.232], [1.934, 2.11, 23.627], [0.894, 7.358, 24.474], [0.743, 0.333, 20.473], [1.579, 9.001, 20.077], [0.718, 3.943, 20.388], [5.068, 2.577, 17.829], [2.696, 2.178, 21.788], [4.982, 4.955, 18.517], [8.212, 7.216, 17.824], [7.042, -0.037, 14.743], [2.735, 5.784, 17.985], [1.72, 7.127, 14.211], [8.081, 3.751, 17.926], [7.985, 7.186, 12.063], [3.668, 3.355, 11.695], [2.19, 8.241, 12.171], [9.341, 5.512, 16.527], [1.416, 7.985, 16.39], [10.438, 0.639, 12.128], [0.748, 4.757, 12.237], [9.178, 0.88, 14.445], [6.398, 8.072, 15.797], [1.729, 9.674, 10.98], [9.404, 8.28, 14.7], [9.757, 8.923, 13.454], [6.951, 3.388, 10.666], [0.521, -0.318, 16.786]]}, "run_times": ["melt and quench of 2 cells with the learned potential PET-MAD, 64 runs (164 atoms): 2,073 to 5,187 s each on 4 vCPUs (AMD EPYC, Intel Xeon).", "r²SCAN relaxation, 127 runs (164 atoms): 141 to 1,256 s each on 16 vCPUs (AMD EPYC, Intel Xeon).", "HSE06 single point, 4 runs (164 atoms): 614 to 1,033 s each on 16 vCPUs (Intel Xeon)."]}